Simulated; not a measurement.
{"material": "amorphous In₅₀Ga₃₅Zn₉Al₆ oxide", "nominal_atomic_percent": {"Al": 2.44, "Ga": 14.26, "In": 20.37, "O": 59.27, "Zn": 3.67}, "how_its_cells_were_made": "The learned potential PET-MAD-S 1.6 cooled 6 melts of about 99 atoms (starting temperature 3100 to 3500 K) at 69 to 220 K/ps, with its pressure corrected to DFT's, to 45% of their starting temperature, and then to 300 K in a few ps. VASP, in r²SCAN+rVV10 without spin, then relaxed each glass's atoms and volume at 0 K. Springs kept the hot anions from pairing. So fast a quench leaves more disorder than a real glass has, and the composition may really crystallise or unmix.", "cells": 6, "density": {"method": "The volume that VASP's r²SCAN+rVV10 gave after the learned potential's quench.", "known_error": "It was 4% from the measured density (root mean square) in 45 oxide glasses and dense films.", "g_per_cm3": 5.91}, "thermal_conductivity": {"method": "Calculated by the harmonic theory of Allen and Feldman, in r²SCAN+rVV10 without spin, by our plane-wave PAW DFT code. That relaxed each cell's atoms again at its volume, to 0.003 eV/Å, and found its force constants by perturbation theory, at 500 eV and Γ. They were interpolated to 4×4×4 wavevectors, with the long-ranged forces of the Born charges. A mode's diffusivity sums its couplings to the others by the heat flux, and we gave that sum's delta function a Gaussian's standard deviation of 1 to 1.1 meV, which is four spacings of the lower half of the modes. The modes have Bose–Einstein statistics, and the structure is frozen at every temperature. Anharmonicity, the long free paths of sound waves, any electrons' heat and a film's interfaces are left out.", "known_error": "It usually reads low, and it failed its check on films. For about 55 bulk oxide glasses at room temperature, it gave a median 0.8 of the measured value, and 0.65 to 1.1 for eight in ten. About a quarter of those were measured as diffusivities, which we multiplied by our own heat capacities. For 19 oxide and nitride films the median was 0.8 too, but that range was 0.5 to 1.6, and it predicted the changes between one laboratory's films no better than assuming none. In–Zn and In–Ga–Zn oxides read 0.45 to 0.75, and no oxide of Hf or Zr could be checked. Other temperatures are nearly unchecked, and the cold values can be much lower still, as Si₃N₄'s was at 100 K.", "numerical_tests": "In tests on three to fourteen oxide cells each, other k-points, a higher cutoff or HSE06 moved the value at 300 K by under 2%. Twice the atoms moved Al₂O₃'s by 2%, and SiO₂'s by −1 ± 8%. VASP's force constants, with our own sum, agreed within 3% in two cells.", "cautions": ["Some of these results are doubtful; see the notes after them."], "at_300_k_w_per_m_k": 0.745, "its_standard_error_over_the_cells": 0.02, "by_cell_at_300_k_w_per_m_k": {"1": 0.709, "2": 0.708, "3": 0.749, "4": 0.817, "5": 0.744, "6": 0.746}, "thermal_diffusivity_at_300_k_mm2_per_s": 0.302, "by_temperature_w_per_m_k": {"100 K": 0.436, "150 K": 0.563, "200 K": 0.647, "250 K": 0.705, "300 K": 0.745, "400 K": 0.795, "500 K": 0.821, "600 K": 0.837}, "notes_on_the_results": {"cautions": ["In cell 2, the Bragg reflections are near or over our limit for a glass, so there may be some crystalline order.", "In cells 1 and 6, some interpolated modes away from Γ are imaginary, and are left out."]}}, "minimum_thermal_conductivity": {"method": "Cahill and Pohl's formula, for comparison, with the speeds of sound from Voigt's averages of VASP's r²SCAN+rVV10 elastic constants. For those a learned potential proposed how the ions follow a strain.", "known_error": "For about 75 oxides and nitrides, the value at 300 K was a median 1.0 times the measured one, and 0.7 to 1.6 for eight in ten. Such cells' Young's moduli average about a fifth under the measured ones, so the speeds are probably a tenth low.", "longitudinal_and_transverse_speeds_km_per_s": [5.0, 2.55], "at_300_k_w_per_m_k": 0.92, "at_high_temperature_w_per_m_k": 1.0}, "thermodynamics": {"method": "Our harmonic sums over the same r²SCAN+rVV10 modes of our DFT code, at constant volume.", "known_error": "They weren't checked against measurements. They leave out anharmonicity, expansion, the glass transition and the configurational entropy.", "heat_capacity_j_per_g_k": {"100 K": 0.186, "150 K": 0.269, "200 K": 0.334, "250 K": 0.382, "300 K": 0.417, "400 K": 0.462, "500 K": 0.488, "600 K": 0.503}, "vibrational_entropy_at_300_k_j_per_k_and_mole_of_atoms": 21.2, "zero_point_energy_mev_per_atom": 65.5}, "vibrations": {"method": "Our sums over the same harmonic r²SCAN+rVV10 modes and Allen–Feldman diffusivities of our DFT code, with the cells pooled. A participation ratio is 1 where all atoms share a mode's energy equally.", "known_error": "They weren't checked against measurements. In four cells of various glasses, VASP's wavenumbers agreed within about 5 cm⁻¹ (root mean square). So small a cell describes the lowest band poorly, and overstates a localised mode's participation ratio.", "columns": ["per cent of the modes", "their mean diffusivity in mm²/s", "per cent of the conductivity at 300 K", "their mean participation ratio at Γ", "per cent of the infrared intensity at Γ, by the Born charges of every cell"], "by_wavenumber_per_cm": {"0 to 50": [1.9, 0.851, 7.0, 0.19, 0.2], "50 to 100": [8.9, 0.472, 17.9, 0.28, 1.2], "100 to 150": [11.5, 0.408, 19.6, 0.34, 2.3], "150 to 200": [10.0, 0.37, 15.0, 0.38, 4.3], "200 to 250": [8.7, 0.299, 10.2, 0.4, 5.0], "250 to 300": [7.7, 0.229, 6.6, 0.37, 6.6], "300 to 350": [6.2, 0.19, 4.1, 0.29, 6.3], "350 to 400": [5.7, 0.174, 3.3, 0.25, 8.3], "400 to 450": [5.4, 0.186, 3.1, 0.21, 12.5], "450 to 500": [5.4, 0.21, 3.2, 0.22, 13.2], "500 to 550": [5.8, 0.205, 3.1, 0.23, 11.6], "550 to 600": [5.7, 0.187, 2.5, 0.21, 8.2], "600 to 650": [5.2, 0.177, 2.0, 0.18, 7.5], "650 to 700": [5.0, 0.143, 1.4, 0.15, 4.9], "700 to 750": [3.8, 0.103, 0.7, 0.09, 3.9], "750 to 800": [2.3, 0.056, 0.2, 0.06, 2.2], "800 to 850": [0.7, 0.039, 0.0, 0.03, 1.0], "850 to 900": [0.2, 0.02, 0.0, 0.03, 0.4], "900 to 950": [0.1, 0.024, 0.0, 0.02, 0.3]}}, "dielectric_response": {"method": "Perturbation theory in r²SCAN+rVV10 by our DFT code, on a shifted 2×2×2 mesh, with the ions' part from the harmonic modes at Γ. One soft mode can dominate that part in a cell, so these are medians over every cell.", "known_error": "These weren't themselves checked against measurements. In 356 oxide cells both constants were a median 2% above those of a method in VASP, whose static constant erred by about 25% against measured oxides. That one was 1.6 to 1.8 times too high for five of nine films with much La or Zr, and only 0.4 to 0.6 of the four highest measured constants, those of Nb₂O₅, SrTa₂O₆, LaLuO₃ and a bismuth borate.", "electronic_dielectric_constant": 4.02, "static_dielectric_constant": 14.7, "mean_born_charges_e": {"Al": 2.71, "Ga": 2.91, "In": 3.21, "O": -2.05, "Zn": 2.17}}, "notes_on_the_results": {"remarks": ["1 of the 6 melts showed Bragg peaks at first, and ended amorphous only when cooled again, faster."]}, "run_times": ["r²SCAN+rVV10 relaxation, perturbation theory with a field and Allen–Feldman sums in our DFT code, 6 runs (98 to 101 atoms): 557 to 740 s each on 16 vCPUs (AMD EPYC)."]}